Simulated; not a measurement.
{"formula": "Sr3Zn2Sb4", "space_group": "C2/m", "property": "electric field gradients and quadrupole couplings", "method": {"name": "r²SCAN+rVV10", "program": "dft", "known_error": "In our tests on 74 crystals, 83 quadrupole couplings of various elements lay typically 10% from the measured ones, and within 25% four times in five, though small ones can be far off."}, "notes": ["The gradients are for atoms at rest. Vzz is the tensor's principal value of largest size. A coupling is the size of eQVzz/h, for the isotope's tabulated quadrupole moment Q (Stone, IAEA, INDC(NDS)-0833, 2021). A site's number counts its element's sites in the structure's order.", "Spin–orbit coupling is left out, which can move the gradients at and beside Sb. In our tests it moved some heavy elements' by next to nothing, and Bi's in Bi₂Se₃ by over half."], "caution": "Some of these results are doubtful; see the notes after them.", "structure": {"cell": {"a": 17.047, "b": 4.591, "c": 7.381, "beta": 112.67}, "sites": [["Sr", "2a", 0, 0, 0], ["Sr", "4i", 0.1418, 0, 0.5921], ["Zn", "4i", 0.3292, 0, 0.0298], ["Sb", "4i", 0.2071, 0, 0.1939], ["Sb", "4i", 0.4944, 0, 0.3046]], "relaxed_in": "r²SCAN+rVV10", "starting_structure": "a calculated one, made by putting other elements into a structure from the Materials Project or the Crystallography Open Database and relaxing it with the learned potential PET-OMat"}, "values": {"sites": {"Sr1": {"Vzz_1e21_V_per_m2": 3.16, "asymmetry": 0.46, "isotope": "87Sr", "quadrupole_coupling_size_MHz": 23.3, "highest_NQR_line_MHz": 3.81}, "Sr2": {"Vzz_1e21_V_per_m2": 1.42, "asymmetry": 0.36, "isotope": "87Sr", "quadrupole_coupling_size_MHz": 10.5, "highest_NQR_line_MHz": 1.73}, "Zn": {"Vzz_1e21_V_per_m2": 1.53, "asymmetry": 0.31, "isotope": "67Zn", "quadrupole_coupling_size_MHz": 4.51, "highest_NQR_line_MHz": 1.33}, "Sb1": {"Vzz_1e21_V_per_m2": 8.37, "asymmetry": 0.99, "isotope": "121Sb", "quadrupole_coupling_size_MHz": 110, "highest_NQR_line_MHz": 29.1}, "Sb2": {"Vzz_1e21_V_per_m2": 37.2, "asymmetry": 0.53, "Vzz_axis": "towards a neighbouring Sb", "isotope": "121Sb", "quadrupole_coupling_size_MHz": 489, "highest_NQR_line_MHz": 140}}}, "ground_state": {"method": "r²SCAN+rVV10", "program": "dft", "energy_above_hull_meV_per_atom": 10, "magnetic_order": "none"}, "notes_on_the_results": {"notes": ["By Löwdin's projections, Sb1's p orbital along the axis of Vzz holds 1.38 electrons, and the two across it 1.42 each on average; Sb2's p orbital along the axis of Vzz holds 0.98 electrons, and the two across it 1.41 each on average. These counts move charge from anions to cations, so they compare only between sites with like neighbours, and to about 0.03 electron. In our tests such counts followed large changes of a gradient, but not always those of about 10%.", "At Sr1, Sr2 and Zn, a coarser mesh of k-points may change the gradient by up to a quarter, or by 0.04 × 10²¹ V/m² where it is small.", "Where the asymmetry is near 1, Vzz's sign and axis say little."]}, "run_times": {"this_property": ["r²SCAN+rVV10 single point with electric field gradients, 2 runs (9 atoms): 27 s (768 k-points) and 39 s (1,536 k-points) on 16 vCPUs (AMD EPYC).", "r²SCAN+rVV10 single point (9 atoms, 384 k-points): 23 s on 16 vCPUs (AMD EPYC).", "Together these used 24 vCPU-minutes."]}}